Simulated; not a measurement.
{"material": "A free film of tetragonal (P4₂/nmc) ZrO2 with (101) faces, 6 layers of cations thick, at its crystal's own lattice, bare, doped with 1 × (1 Be for Zr and 1 O vacancy) in the cell", "series": ["A free film of tetragonal (P4₂/nmc) ZrO2 with (101) faces, 6 layers of cations thick, at its crystal's own lattice, bare, doped with 1 × (a dopant's neutral group) in the cell. What changes is the dopant.", "A free film of a compound in the phase tetragonal (P4₂/nmc) with (101) faces, 6 layers of cations thick, at its crystal's own lattice, bare, doped with 1 × (1 Be for the host's cation and 1 O vacancy) in the cell. What changes is the compound.", "A free film of ZrO2, 6 layers of cations thick, with 4 in each, at its crystal's own lattice, doped with 1 × (1 Be for Zr and 1 O vacancy) in the cell. What changes is the phase and its face."], "method": "Plane-wave PAW DFT in VASP 6.6.1, with static nuclei and a 600 eV cutoff, on a neutral periodic film of Zr23BeO47 with 14 Å of vacuum and a dipole correction. It was cut from the crystal's r²SCAN+rVV10 structure (indexed on a cell of 3.595, 3.595 and 5.204 Å at 90.0°, 90.0° and 90.0°), with a face of 7.189 × 7.275 Å at 60.4°. Energies are on a 1×2 k-mesh that is shifted off Γ. Levels are on a 2×2 one with Γ, which can miss a band's edge, and so are HSE06's energies, as differences from r²SCAN+rVV10's. One-shot HSE06 is HSE06's energy and levels on r²SCAN+rVV10's orbitals, without self-consistency. There is no vibrational energy, substrate or electrode. The cell has 24 cation sites, 4 in each layer, so the dopants aren't dilute. At each depth the learned potential PET-MAD, with an electrostatic term of ours, searched their sites and surroundings, from the undoped film's r²SCAN+rVV10 structure. The dopants stay in the named layers of cations, or for an anion beside them, and anything that only balances their charge may lie about a layer further. The middle is only 2 layers under a face's, so it isn't the bulk. It is both central layers, which dopants may share, so the sign of the vacuum's step there can depend on which the search took. r²SCAN+rVV10 relaxed the lowest few, with every atom free and steps from PET-MAD, and the other functionals' values are single points on the lowest that keeps the phase, or failing that the lowest. For the solution energy the undoped film takes up 1 cation of wurtzite BeO and gives off 1 cation of monoclinic ZrO2. By our own mark, a doped film keeps its phase if the bonds of the half of its cations that lie furthest from the dopants are, as vectors, within 0.16 Å of the undoped film's on average.", "known_errors": ["r²SCAN+rVV10's segregation energies, against 4 estimated from annealed surfaces (Y in ZrO2 and Al2O3, Ca in MgO and Mg in Al2O3): 143% off on average (our mark is 50%), and 3 are too large in size; 4 of 4 have the right sign. This missed our marks. Their trends across dopants, and the solution energies, are unchecked.", "The crystals' ionisation energies in HSE06, one-shot or self-consistent, against 9 from photoemission on oxides and GaN: 7% off on average (our mark is 10%), and 3 are too large in size; the changes between them are 71% off (mark 50%), and 24 of 27 go the right way. This missed our marks.", "A search with twice the effort, from another seed, found a lower form, by over 0.05 eV a cell, in 3 of 35 of the dopants' depths that keep their phase. The largest gain was 1.05 eV a cell, or 70% of their mean solution energy.", "In PBEsol, Quantum ESPRESSO's energies for each area differ from VASP's by 1.1% on average, in 82 of our bare films.", "On average over the 319 of our bare ZrO2 films that had both, one-shot HSE06 differs from self-consistent HSE06 by 0.2% in the energy for each area, +0.05 eV (+0.6%) in the ionisation energy and +0.12 eV (+2.4%) in the gap.", "A dopant's own empty level may be further off. One-shot gaps are wider than self-consistent ones by 10% in TiO2, 32% in CeO2, and within 5% of them in our other compounds that had both.", "A doped film often has several nearly tied forms, and which is lowest can change the vacuum's step by 1 eV, or as much as its whole size."], "doubts": ["Some of these results are doubtful; see the notes after them."], "thickness_at_the_crystal's_density_nm": 1.77, "segregation_energy_eV_per_Be": {"about": "The film's energy with the dopants there, over that with them in its middle.", "in the top layer": {"r²SCAN+rVV10": -1.562, "r²SCAN": -1.485, "PBEsol": -1.388, "LDA": -1.581, "one-shot HSE06": -1.569, "methods_agree_on_the_sign": "yes"}, "in the second layer": {"r²SCAN+rVV10": -0.927, "r²SCAN": -0.885, "PBEsol": -0.943, "LDA": -1.105, "one-shot HSE06": -0.998, "methods_agree_on_the_sign": "yes"}}, "about_the_edges": "Against the vacuum beside each face. The film's own edges are its last filled and first empty levels, wherever in the film they lie.", "the_undoped_film's_own_edges_eV": {"r²SCAN+rVV10": {"top": {"ionisation_energy": 7.14, "electron_affinity": 2.93}, "bottom": {"ionisation_energy": 7.14, "electron_affinity": 2.93}, "gap": 4.21}, "one-shot HSE06": {"top": {"ionisation_energy": 7.88, "electron_affinity": 2.45}, "bottom": {"ionisation_energy": 7.88, "electron_affinity": 2.45}, "gap": 5.44}}, "about_the_sites": "Coordinations are Hoppe's effective ones, with their weighted bond lengths, and charges are Bader's. A vacancy's place is the undoped film's O site that is left over when the others are paired with the doped film's anions. Those often move so that two or more sites share the vacancy, and another of them, a few Å away, could then as well have been given.", "with_the_dopants": {"in the top layer": {"search": "PET-MAD relaxed 580 starts, of which 47 left the phase, and r²SCAN+rVV10 relaxed 3. Of PET-MAD's starts, 8 came from the forms that like dopants or hosts take. The others ended +0.07 and +0.07 eV from this one.", "r²SCAN+rVV10_change_in_the_bonds_far_from_them_A": 0.03, "that_change_in_each_layer_from_the_top_A": [0.77, 0.23, 0.05, 0.02, 0.02, 0.05], "solution_energy_eV_per_Be": {"r²SCAN+rVV10": 1.173, "r²SCAN": 1.025, "PBEsol": 1.015, "LDA": 1.209, "one-shot HSE06": 0.84, "methods_agree_on_the_sign": "yes"}, "change_from_the_undoped_film_in_the_top's_vacuum_over_the_bottom's_eV": {"r²SCAN+rVV10": -0.09, "r²SCAN": -0.09, "PBEsol": -0.12, "LDA": -0.11}, "the_film's_own_edges_eV": {"r²SCAN+rVV10": {"top": {"ionisation_energy": 6.51, "electron_affinity": 2.8}, "bottom": {"ionisation_energy": 6.6, "electron_affinity": 2.89}, "gap": 3.72}, "one-shot HSE06": {"top": {"ionisation_energy": 7.28, "electron_affinity": 2.31}, "bottom": {"ionisation_energy": 7.37, "electron_affinity": 2.4}, "gap": 4.97}}, "r²SCAN+rVV10_sites": [{"what": "Be", "depth_under_the_top_layer_A": 0.48, "coordination": 3.0, "bond_A": 1.564, "bader_charge_e": 1.73}, {"what": "O vacancy", "depth_under_the_top_layer_A": 0.57, "distances_to_those_before_A": [3.35]}]}, "in the second layer": {"search": "PET-MAD relaxed 613 starts, of which 113 left the phase, and r²SCAN+rVV10 relaxed 4. Of PET-MAD's starts, 11 came from the forms that like dopants or hosts take. The others ended -0.10 (out of the phase), +0.09 and +0.09 eV from this one.", "r²SCAN+rVV10_change_in_the_bonds_far_from_them_A": 0.04, "that_change_in_each_layer_from_the_top_A": [0.55, 0.53, 0.18, 0.05, 0.03, 0.06], "solution_energy_eV_per_Be": {"r²SCAN+rVV10": 1.808, "r²SCAN": 1.626, "PBEsol": 1.461, "LDA": 1.685, "one-shot HSE06": 1.411, "methods_agree_on_the_sign": "yes"}, "change_from_the_undoped_film_in_the_top's_vacuum_over_the_bottom's_eV": {"r²SCAN+rVV10": -0.92, "r²SCAN": -0.93, "PBEsol": -0.85, "LDA": -0.85}, "the_film's_own_edges_eV": {"r²SCAN+rVV10": {"top": {"ionisation_energy": 6.24, "electron_affinity": 2.0}, "bottom": {"ionisation_energy": 7.15, "electron_affinity": 2.92}, "gap": 4.24}, "one-shot HSE06": {"top": {"ionisation_energy": 6.98, "electron_affinity": 1.52}, "bottom": {"ionisation_energy": 7.9, "electron_affinity": 2.44}, "gap": 5.46}}, "r²SCAN+rVV10_sites": [{"what": "Be", "depth_under_the_top_layer_A": 3.09, "coordination": 4.0, "bond_A": 1.687, "bader_charge_e": 1.74}, {"what": "O vacancy", "depth_under_the_top_layer_A": 0.55, "distances_to_those_before_A": [3.82]}]}, "in the middle": {"search": "PET-MAD relaxed 635 starts, of which 525 left the phase, and r²SCAN+rVV10 relaxed 6. Of PET-MAD's starts, 10 came from the forms that like dopants or hosts take. The others ended -0.55 (out of the phase), -0.32 (out of the phase), -0.27 (out of the phase), -0.02 (out of the phase) and +0.56 (out of the phase) eV from this one.", "r²SCAN+rVV10_change_in_the_bonds_far_from_them_A": 0.14, "that_change_in_each_layer_from_the_top_A": [0.28, 0.3, 0.56, 0.17, 0.08, 0.06], "solution_energy_eV_per_Be": {"r²SCAN+rVV10": 2.735, "r²SCAN": 2.511, "PBEsol": 2.403, "LDA": 2.79, "one-shot HSE06": 2.409, "methods_agree_on_the_sign": "yes"}, "change_from_the_undoped_film_in_the_top's_vacuum_over_the_bottom's_eV": {"r²SCAN+rVV10": -0.29, "r²SCAN": -0.29, "PBEsol": -0.27, "LDA": -0.27}, "the_film's_own_edges_eV": {"r²SCAN+rVV10": {"top": {"ionisation_energy": 6.85, "electron_affinity": 2.65}, "bottom": {"ionisation_energy": 7.15, "electron_affinity": 2.95}, "gap": 4.2}, "one-shot HSE06": {"top": {"ionisation_energy": 7.59, "electron_affinity": 2.17}, "bottom": {"ionisation_energy": 7.89, "electron_affinity": 2.46}, "gap": 5.43}}, "r²SCAN+rVV10_sites": [{"what": "Be", "depth_under_the_top_layer_A": 6.18, "coordination": 4.0, "bond_A": 1.692, "bader_charge_e": 1.74}, {"what": "O vacancy", "depth_under_the_top_layer_A": 5.3, "distances_to_those_before_A": [2.86]}]}}, "r²SCAN+rVV10_structure_with_the_dopants_in_the_top_layer": {"cell_A": [[7.189, 0.0, 0.0], [3.595, 6.325, 0.0], [0.0, 0.0, 30.6]], "fractional_positions": {"O": "0.1186 0.2609 0.7714; 0.6568 0.1664 0.7584; 0.0265 0.7939 0.7551; 0.6298 0.7694 0.7463; 0.2668 0.9490 0.7154; 0.2723 0.4018 0.7099; 0.8347 0.3838 0.7092; 0.4631 0.6242 0.6746; 0.9239 0.6431 0.6707; 0.4898 0.0528 0.6684; 0.9513 0.0484 0.6667; 0.1146 0.2750 0.6277; 0.5980 0.2936 0.6218; 0.1539 0.7225 0.6146; 0.6272 0.7310 0.6124; 0.2655 0.9564 0.5741; 0.7809 0.9497 0.5732; 0.8113 0.3839 0.5661; 0.3004 0.3887 0.5646; 0.4459 0.6110 0.5268; 0.9399 0.6170 0.5255; 0.4774 0.0480 0.5168; 0.9741 0.0489 0.5159; 0.6094 0.2780 0.4778; 0.1133 0.2760 0.4778; 0.1474 0.7077 0.4690; 0.6430 0.7103 0.4680; 0.7816 0.9372 0.4299; 0.2796 0.9385 0.4295; 0.8140 0.3732 0.4200; 0.3131 0.3734 0.4198; 0.9508 0.5992 0.3811; 0.4515 0.5987 0.3809; 0.4815 0.0366 0.3724; 0.9802 0.0375 0.3720; 0.1177 0.2624 0.3321; 0.6168 0.2630 0.3320; 0.1503 0.7026 0.3237; 0.6500 0.7027 0.3237; 0.2895 0.9254 0.2861; 0.7896 0.9254 0.2861; 0.8174 0.3619 0.2779; 0.3169 0.3622 0.2778; 0.4563 0.5872 0.2354; 0.9560 0.5874 0.2353; 0.9879 0.0345 0.2286; 0.4878 0.0344 0.2286", "Zr": "0.9558 0.0978 0.7412; 0.4254 0.1140 0.7404; 0.9630 0.5701 0.7388; 0.2850 0.4263 0.6452; 0.7800 0.4296 0.6447; 0.2784 0.9228 0.6432; 0.7804 0.9251 0.6389; 0.6211 0.2561 0.5459; 0.1261 0.7510 0.5453; 0.1242 0.2494 0.5453; 0.6241 0.7508 0.5451; 0.9627 0.5743 0.4494; 0.4613 0.0765 0.4488; 0.4631 0.5730 0.4487; 0.9611 0.0768 0.4487; 0.3000 0.8988 0.3534; 0.8003 0.8979 0.3533; 0.7966 0.4042 0.3515; 0.2962 0.4044 0.3515; 0.6344 0.2222 0.2594; 0.1346 0.2218 0.2593; 0.1321 0.7373 0.2555; 0.6321 0.7374 0.2555", "Be": "0.4730 0.7261 0.7191"}}, "notes_on_the_results": {"doubts": ["The film with the dopants in the second layer is only metastable. Another, in which the bonds far from them change by 0.46 Å, lies 0.10 eV a cell lower in r²SCAN+rVV10. No barrier towards the lower film was calculated, so this one may only rest on a shoulder on the way there.", "The film with the dopants in the middle is only metastable. Another, in which the bonds far from them change by 0.42 Å, lies 0.55 eV a cell lower in r²SCAN+rVV10. No barrier towards the lower film was calculated, so this one may only rest on a shoulder on the way there.", "The undoped film may have such a lower form too, whether or not its own record has found one, so this doesn't show that the dopants cause it."]}, "run_times": ["a crystal's r²SCAN+rVV10 relaxation in VASP, with steps from PET-MAD, 2 runs (12 atoms): 274 to 305 s each on 16 vCPUs (AMD EPYC).", "a search of the faces with the learned potential PET-MAD, 2 runs (72 atoms): 197 to 273 s each on 16 vCPUs (Intel Xeon).", "a film's r²SCAN+rVV10 relaxation in VASP, with steps from PET-MAD, 15 runs (71 to 72 atoms): 1,130 to 2,298 s each on 16 vCPUs (AMD EPYC, Intel Xeon).", "a search of the dopants' sites with the learned potential PET-MAD, 12 runs (71 atoms): 301 to 529 s each on 32 vCPUs (AMD EPYC, Intel Xeon).", "a search of the dopants' sites with the learned potential PET-MAD, 6 runs (71 atoms): 27 to 242 s each on 8 vCPUs (AMD EPYC, Intel Xeon).", "a film's single points in VASP, in r²SCAN+rVV10, r²SCAN, PBEsol and the LDA, with Bader's charges by critic2, 4 runs (71 to 72 atoms): 1,569 to 2,009 s each on 16 vCPUs (AMD EPYC, Intel Xeon).", "a film's one-shot HSE06 single point in VASP, after one in r²SCAN+rVV10, 4 runs (71 to 72 atoms): 955 to 1,431 s each on 32 vCPUs (AMD EPYC, Intel Xeon).", "a crystal's single points in VASP, in r²SCAN+rVV10, r²SCAN, PBEsol and the LDA, with Bader's charges by critic2, 2 runs (4 to 12 atoms): 53 to 263 s each on 8 vCPUs (AMD EPYC).", "a crystal's one-shot HSE06 single point in VASP, after one in r²SCAN+rVV10, 3 runs (4 to 12 atoms): 38 to 312 s each on 8 vCPUs (AMD EPYC).", "a crystal's r²SCAN+rVV10 relaxation in VASP, with steps from PET-MAD (4 atoms): 88 s on 8 vCPUs (AMD EPYC).", "a crystal's single points in VASP, in r²SCAN+rVV10, r²SCAN, PBEsol and the LDA, with Bader's charges by critic2 (12 atoms): 179 s on 16 vCPUs (AMD EPYC)."]}